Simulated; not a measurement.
{"formula": "LiCaNiF6", "space_group": "P-31c", "property": "lattice thermal conductivity", "of": {"temperature_K": 600}, "method": {"name": "the phonons' Boltzmann equation with three-phonon, four-phonon and isotope scattering but none by spins, and wave-like tunnelling between branches, on forces from r²SCAN+U", "program": "The DFT code, phono3py 4.13 and FourPhonon 1.3, with our own scripts for the force constants", "known_error": "In our tests near 300 K, some in PBEsol, crystals that were too anharmonic for this method or had imaginary modes came out at 0.3 to 4 times the measured value."}, "notes": ["The crystal is taken as perfectly ordered, and any mixing of its elements on one kind of site, as in a solid solution, would usually lower the conductivity, and greatly if their masses differ widely.", "The forces are those of the antiferromagnetic state that was calculated, at 0 K. Heat that the spins carry is left out, and so is their scattering of phonons. That scattering would lower the lattice's part, above all where the spins are disordered. In our test at 300 K, MnF₂, MnO and MnTe, and NiO and Fe₂O₃ with a U, came out at 0.7 to 1.4 times their measured conductivities, but Cr₂O₃ at 3.4 times.", "Wavevectors q are in the reciprocal axes of the conventional cell.", "The remaining notes are on the crystal's structure and ground state.", "In our tests on five chlorides and bromides, the gap in r²SCAN with a U was up to 1.5 eV too narrow. We have tested no fluoride, whose gap may be several eV too narrow.", "r²SCAN+U can choose the wrong magnetic order, or give one to a crystal that really has none."], "caution": "Some of these results are doubtful; see the notes after them.", "values": {"conductivity_W_per_m_K": null}, "structure": {"cell": {"a": 5.077, "c": 9.73}, "sites": [["Li", "2c", "1/3", "2/3", 0.25], ["Ca", "2b", 0, 0, 0], ["Ni", "2d", "2/3", "1/3", 0.25], ["F", "12i", 0.0159, 0.3648, 0.6408]], "relaxed_in": "r²SCAN+U (U = 2.4 eV on Ni)", "starting_structure": "a calculated one from the Materials Project"}, "ground_state": {"method": "r²SCAN+U", "program": "dft", "energy_above_hull_meV_per_atom": 23, "magnetic_order": "antiferromagnetic", "kind_of_order_is_decided_in_this_method": false}, "notes_on_the_results": {"notes": ["Those differ slightly, which adds to the error of any difference between the runs, and can by itself fail a check.", "The conductivity isn't settled, since at 600 K the calculated widths of its phonons are on average 11.7% of their frequencies, and we trust this perturbation theory only up to 8%. The fitted force constants give no imaginary phonon.", "The solution itself came to 2.07 W/(m K), as a mean over directions. That and the figures below may be far off, and count as no values. In our tests, crystals that were too anharmonic mostly came out at 0.4 to 0.9 times their measured conductivities, but CuI at 4 times. The force constants were fitted to the forces in 78 randomly displaced supercells, with Born charges found by perturbation theory with PBEsol+U, on the crystal as relaxed in that, with a U of 6.2 eV on Ni.", "By direction, the solution came to 2.09 W/(m K) in the plane of a and b, and 2.03 along c.", "The heat capacity is 3.27 MJ/(m³ K). In displacements as large as classical thermal motion's, the cubic forces are 30% of the harmonic ones. The strongest bonds set that figure, which says little of a loosely held atom. Over all the modes, most of which carry little heat, the phonons' widths are on average 11.7% of their frequencies. Four-phonon collisions make 14% of the scattering of those that carry the heat.", "Half of the heat is carried by phonons below 64 cm⁻¹, and nine tenths below 200, in a spectrum that reaches 585. Half is carried by free paths of over 6.9 nm, in modes that hold 0.86% of the heat capacity. Half is carried by phonons that are faster than 2.9 km/s, and half by those that live longer than 2.3 ps. These medians follow whichever modes still carry the heat, so more scattering can raise them.", "By frequency, in steps of 50 cm⁻¹ from zero, the shares of the heat are 38, 37, 9, 6, 5 and 2%, with 4% above 300. By branch, counted from the lowest at each wavevector, the first 6 carry 23, 24, 20, 5, 4 and 2%, and the other 48 together 22%.", "These are the 8 modes with the largest shares of the heat on this mesh of 405 wavevectors, each with its number of equivalent wavevectors, its frequency, speed and lifetime, and their joint share: branch 2 at q = (1/9, 0, 1/5), ×12, 35 cm⁻¹, 4.1 km/s, 5.2 ps, 6.2%; branch 1 at q = (1/9, 0, 1/5), ×12, 29 cm⁻¹, 3.0 km/s, 9.1 ps, 6.0%; branch 3 at q = (1/9, 0, 0), ×6, 48 cm⁻¹, 5.5 km/s, 4.0 ps, 5.3%; branch 3 at q = (1/9, 0, 1/5), ×12, 64 cm⁻¹, 5.3 km/s, 2.3 ps, 4.6%; branch 2 at q = (1/9, 0, 0), ×6, 34 cm⁻¹, 3.9 km/s, 6.4 ps, 4.3%; branch 3 at q = (0, 0, 1/5), ×2, 36 cm⁻¹, 5.1 km/s, 9.2 ps, 3.0%; branch 1 at q = (1/9, 0, 0), ×6, 21 cm⁻¹, 2.4 km/s, 10 ps, 2.6%; branch 2 at q = (1/9, 0, 2/5), ×12, 56 cm⁻¹, 4.0 km/s, 2.4 ps, 2.1%. The modes nearest Γ also stand for the longer waves that the mesh misses, so their shares, and those of the lowest frequencies, depend on the mesh.", "It would be 10% higher without four-phonon scattering, the same with one isotope of each element, and the same by relaxation times. Tunnelling between modes gives 41% of it, or 0.85 W/(m K), which is left out of the shares of the heat above. Our own correction for the longest sound waves, which phono3py's mesh samples poorly, gives 8% of the conductivity. In grains of 100 nm, whose walls scatter every phonon, it is 1.94 W/(m K), or 94% as much. That includes 0.85 W/(m K) of tunnelling, which was calculated again with the walls' scattering added to the modes' widths. Of the heat in those grains, tunnelling aside, half is carried below 65 cm⁻¹ and nine tenths below 213, and the lowest three branches carry 64%. With tunnelling, the conductivity within such a grain is 1.96 W/(m K) along a, 1.96 along b and 1.90 along c. Tunnelling isn't calculated again for the mean values without four-phonon scattering and with one isotope of each element, but is held at 0.85 W/(m K).", "By the fitted force constants, the lowest optical mode at Γ is 90 cm⁻¹, moving the atoms mostly perpendicular to c, with 68% of its kinetic energy on F and 29% on Ni; and the lowest mode of the waves that double the cell, at M, is 57 cm⁻¹, moving the atoms mostly perpendicular to c, with 41% of its kinetic energy on F, 36% on Ca and 21% on Ni. A mode can be low because its atoms are heavy, so these shares needn't show which atom is held most loosely.", "At 600 K its phonons are strongly damped. Heat then also shifts their frequencies, which is left out, and can change the value by a third or more.", "A separate calculation of its harmonic spectrum, by frozen waves, found no imaginary mode at its own wavevectors.", "The remaining notes are on the crystal's structure and ground state.", "Another structure of this formula, one from the Materials Project in space group Cc, which starts out like the crystal and relaxes to a lower minimum that is 2% smaller in volume, lies 10 meV per atom below the crystal.", "The magnetic order is undecided, since the lowest states are too close to rank with confidence.", "The gap depends on the order: in r²SCAN+U and on the same k-points, another state, with a net moment of 3.0 μB per formula unit, has a gap that is 0.05 eV narrower."]}, "run_times": {"this_property": ["Drawing of randomly displaced supercells: 2 s on 4 vCPUs (AMD EPYC).", "r²SCAN+U single point, 80 runs (spin-polarised): from 22 s (54 atoms, 2×2×2 k-mesh) to 13 min (90 atoms, 18 k-points) on 16 vCPUs (AMD EPYC), summing to 1.9 h.", "r²SCAN+U single point, with its SCF unconverged, 2 runs (90 atoms, 8 k-points, spin-polarised): 14 to 16 min each on 16 vCPUs (AMD EPYC).", "r²SCAN+U single point, 2 runs (90 atoms, 8 k-points, spin-polarised): 27 to 43 min each on 32 vCPUs (AMD EPYC).", "PBEsol+U single point, 5 runs (18 atoms, spin-polarised): from 9 s (32 k-points, light settings) to 28 s (256 k-points) on 4 vCPUs (AMD EPYC), summing to 69 s.", "PBEsol+U search for the lowest filling of the orbitals, 2 runs (18 atoms, 12 k-points, spin-polarised, light settings): 7 s to 3.6 min each on 4 vCPUs (AMD EPYC).", "PBEsol+U relaxation (18 atoms, 48 k-points, spin-polarised, 5 steps): 21 s on 4 vCPUs (AMD EPYC).", "PBEsol+U single point with band energies, 3 runs (18 atoms, 256 k-points, spin-polarised): from 16 s (bands at 21 k-points) to 18 s (bands at 24 k-points) on 16 vCPUs (AMD EPYC), summing to 52 s.", "PBEsol+U DFPT permittivity and Born charges with their ground state (18 atoms, 75 k-points, 144-point k-mesh for the field's response in a reduced basis, spin-polarised): 3.6 min on 16 vCPUs (AMD EPYC).", "phono3py and FourPhonon, phonon Boltzmann transport with three-phonon scattering and randomly sampled four-phonon processes, after a fit of force constants to given forces (18 atoms, 405 three-phonon q-points): 6.8 min on 16 vCPUs (AMD EPYC).", "Together these used 80 vCPU-hours."]}}